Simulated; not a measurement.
{"formula": "Ba4TiIr2O10", "space_group": "Cmc2_1", "property": "relaxed structure and formation energy", "method": {"name": "r²SCAN", "program": "our DFT code", "known_error": "On oxides and halides in our tests, it missed measured formation enthalpies by 0.07 eV per atom and volumes by 1% on average. Its competing phases and elements may have used one too. Put on one zero, their energies agreed within 0.13 meV per atom in nine of ten, but about one magnetic run in fifty ended in another state."}, "notes": ["A learned potential took the relaxation's first steps, and DFT finished it. No distortion of lower symmetry was looked for, except any that an order of spins or orbitals brings, so the crystal may be unstable against one.", "The values with spin–orbit coupling rest on a further run, with no atom moved. All the others leave it out. In our tests on six compounds, our DFT code and VASP differed by 0.01 eV per atom on average in the coupling's effect on the formation energy.", "The hull is built from a list of measured and predicted phases of these elements, in the same method. Most of those were relaxed by a learned potential and then loosely by DFT, which in a few left the potential's cell as it was.", "In our tests the cohesive energies of 22 transition metals missed by 0.4 eV per atom on average, and a compound carries its elements' errors in proportion.", "A label such as Ba1 counts that element's sites, in the structure's order.", "Our list of phases has no other structure of this formula, so none was compared."], "caution": "Some of these results are doubtful; see the notes after them.", "structure": {"cell": {"a": 5.8, "b": 13.322, "c": 13.097}, "sites": [["Ba", "4a", 0, 0.0108, 0], ["Ba", "4a", 0, 0.214, 0.2473], ["Ba", "4a", 0, 0.281, 0.5255], ["Ba", "4a", 0, 0.4878, 0.779], ["Ti", "4a", 0, 0.386, 0.0444], ["Ir", "4a", 0, 0.1274, 0.7404], ["Ir", "4a", 0, 0.2455, 0.8856], ["O", "4a", 0, 0.0185, 0.2316], ["O", "4a", 0, 0.2137, 0.0343], ["O", "4a", 0, 0.2849, 0.7338], ["O", "4a", 0, 0.4802, 0.5352], ["O", "8b", 0.2209, 0.3554, 0.9232], ["O", "8b", 0.2362, 0.1347, 0.8551], ["O", "8b", 0.248, 0.3716, 0.1357]], "relaxed_in": "r²SCAN", "before_relaxation": {"source": "a guess, made by putting other elements into another crystal's structure, and relaxing or resizing it with learned potentials", "space_group": "Cmc2_1", "cell": {"a": 5.81, "b": 13.341, "c": 13.091}, "sites": [["Ba", "4a", 0, 0.0092, 0], ["Ba", "4a", 0, 0.2111, 0.2515], ["Ba", "4a", 0, 0.2839, 0.5285], ["Ba", "4a", 0, 0.4879, 0.7842], ["Ti", "4a", 0, 0.3832, 0.0488], ["Ir", "4a", 0, 0.1295, 0.7437], ["Ir", "4a", 0, 0.2442, 0.8876], ["O", "4a", 0, 0.016, 0.2385], ["O", "4a", 0, 0.2134, 0.0369], ["O", "4a", 0, 0.2879, 0.7362], ["O", "4a", 0, 0.4833, 0.5356], ["O", "8b", 0.2214, 0.3534, 0.927], ["O", "8b", 0.2375, 0.135, 0.8584], ["O", "8b", 0.2466, 0.3703, 0.1401]]}}, "values": {"formation_energy_eV_per_atom": -2.459, "energy_above_hull_meV_per_atom": 0, "cohesive_energy_eV_per_atom": 5.72, "band_gap_eV": 0.59, "gap_is_direct": true, "least_direct_gap_eV": 0.59, "density_g_per_cm3": 7.49, "volume_Å3_per_atom": 14.88, "magnetic_order": "none", "formation_energy_with_spin_orbit_eV_per_atom": -2.47, "band_gap_with_spin_orbit_eV": 0.61, "least_direct_gap_with_spin_orbit_eV": 0.65, "dimensions_of_bonding": 3, "is_polar": true, "nearest_neighbours_Å": {"Ti–O": 1.79, "Ir–O": 1.95, "Ba–O": 2.61}, "neighbours": {"Ba1 and Ba2": "10 O at 2.61 to 3.04 Å [more O from 3.54 Å]", "Ba3": "10 O at 2.66 to 2.93 Å", "Ba4": "11 O at 2.68 to 3.38 Å", "Ti": "6 O at 1.79 to 2.30 Å [TiO₆ octahedron, uneven bonds, angles 76 to 100°]", "Ir1 and Ir2": "6 O at 1.95 to 2.10 Å and 1 Ir at 2.47 Å [IrO₆ octahedron, angles 79 to 98°]", "O1": "1 Ir at 1.95 Å and 4 Ba (1 at 2.61, 2 at 2.97 and 1 at 3.04 Å)", "O2 and O5": "1 Ir at 1.99 to 2.01 Å, 1 Ti at 2.08 to 2.30 Å (Ir–O–Ti 81 to 86°) and 4 Ba at 2.74 to 2.96 Å", "O3 and O6": "2 Ir at 2.03 to 2.10 Å (73 to 74° apart) and 4 Ba at 2.68 to 2.93 Å", "O4": "1 Ti at 1.79 Å and 5 Ba at 2.66 to 3.38 Å", "O7": "1 Ti at 1.88 Å, 1 Ir at 2.00 Å (Ti–O–Ir 173°) and 4 Ba at 2.89 to 3.02 Å"}, "shortest_distances_of_other_pairs_Å": {"Ti–Ir": 2.8, "Ba–Ti": 3.39, "Ba–Ir": 3.45, "Ba–Ba": 3.75}, "lowest_mixture_of_other_formulas": [{"formula": "Ba4Ir3O10", "space_group": "Cmce", "share_of_atoms": 0.5, "formation_energy_eV_per_atom": -1.971, "structure_is_from": "the Materials Project"}, {"formula": "Ba4Ti2IrO10", "space_group": "Cmce", "share_of_atoms": 0.5, "formation_energy_eV_per_atom": -2.909, "structure_is_by_analogy": true}], "energy_above_that_mixture_meV_per_atom": -19}, "notes_on_the_results": {"notes": ["With a gap as narrow as this crystal's, r²SCAN can put the wrong valley lowest, as it does in Ge.", "Through its 10 to 11 O, each Ba shares faces with 6 to 8 Ba, 1 to 2 Ti and 2 to 4 Ir, edges with 1 to 2 Ba and 0 to 1 Ir, and corners with 6 to 8 Ba, 0 to 2 Ti and 2 to 3 Ir. Through its 6 O, Ti shares faces with 7 Ba and 1 Ir, and corners with 4 Ba and 2 Ir. Through its 6 O, Ir1 shares faces with 6 Ba and 1 Ir, an edge with 1 Ba, and corners with 4 Ba and 2 Ti. Through its 6 O, Ir2 shares faces with 6 Ba, 1 Ti and 1 Ir, and corners with 6 Ba.", "The formation energy is relative to bcc Ba, ω-Ti (lower in r²SCAN than its usual form), fcc Ir and O₂ molecules.", "The relaxed crystal is itself among the listed phases, one built by analogy with a form of Ba₄AlIr₂O₁₀.", "No moments survive from a start with parallel spins.", "The band gap is direct, at the zone-boundary point k = (0, 1, 0). The valence bands are as high at a point near k = (0.53, 0.17, 0), to within 0.01 eV. Here k is in the reciprocal axes of the conventional cell.", "In our tests on compounds of Rh, Ir, Pd, Pt or Au with oxygen or a halogen, so narrow a gap in r²SCAN was typically 45 to 65% narrower than HSE06's, which may itself be too wide."]}, "run_times": {"relaxation_and_ground_state": ["The learned potential PET-MAD, first guess at the structure, which DFT may not use (34 atoms): 18 s on 4 vCPUs (AMD EPYC).", "Our DFT code, r²SCAN single point, 2 runs (34 atoms): 45 s (24 k-points) and 70 s (16 k-points, spin-polarised) on 4 vCPUs (AMD EPYC).", "Our DFT code, r²SCAN single point, 2 runs (34 atoms): 28 s (80 k-points) and 35 s (96 k-points) on 16 vCPUs (AMD EPYC).", "Our DFT code, r²SCAN relaxation (34 atoms, 48 k-points, 6 steps): 36 s on 16 vCPUs (AMD EPYC).", "Our DFT code, r²SCAN single point with band energies, 2 runs (34 atoms, 48 k-points): 33 s (bands at 19 k-points) and 62 s (bands at 72 k-points) on 16 vCPUs (AMD EPYC).", "Our DFT code, r²SCAN+SOC single point with band energies (34 atoms, 24 k-points, bands at 11 k-points): 66 s on 16 vCPUs (AMD EPYC).", "Together these used 78 vCPU-minutes."]}}